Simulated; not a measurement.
{"title": "H₂O breaking the Si–Si dimer bond of (*Si)₂(*SiH)Si(OH), with a second H₂O as the proton's relay, on Si(100)-(2×1), with one OH and one H on each dimer, and every OH on the same side of the row", "sort": "cleavage of a dimer bond", "process": "chemical etching, by neutral molecules or atoms in a vacuum, with no ions, light or solvent", "equation": "(*Si)₂(*SiH)Si(OH) + H₂O(g) + H₂O(g) → (*Si)₂Si(OH)₂ + *SiH₂ + H₂O(g)", "notation": "A star marks an atom that is bound to the rest of the solid, a dot a dangling bond, and (g) one molecule or atom in the gas.", "surface": "Si(100)-(2×1), with one OH and one H on each dimer, and every OH on the same side of the row.", "molecules": ["H₂O, water"], "series": [{"series": "A molecule breaks one of a surface atom's bonds (the proton's relay: H₂O; the surface: Si(100)-(2×1), with one OH and one H on each dimer, and every OH on the same side of the row; the site: 1; the bond: to *SiH (a dimer bond); the atom's end groups: (OH); the atom's bonds to the solid: 3)", "what_changes": "the etchant", "here": "H₂O"}, {"series": "A molecule breaks one of a surface atom's bonds (the etchant: H₂O; the surface: Si(100)-(2×1), with one OH and one H on each dimer, and every OH on the same side of the row; the site: 1; the bond: to *SiH (a dimer bond); the atom's end groups: (OH); the atom's bonds to the solid: 3)", "what_changes": "the proton's relay", "here": "H₂O"}, {"series": "A molecule breaks one of a surface atom's bonds (the etchant: H₂O; the proton's relay: H₂O; the surface: Si(100)-(2×1), with one OH and one H on each dimer, and every OH on the same side of the row; the site: 1; the atom's end groups: (OH); the atom's bonds to the solid: 3; the kind of bond: one to the solid)", "what_changes": "the bond", "here": "to *SiH (a dimer bond)"}, {"series": "A molecule breaks one of a surface atom's bonds (the etchant: H₂O; the proton's relay: H₂O; the atom's end groups: (OH); the atom's bonds to the solid: 3; the kind of bond: one to the solid)", "what_changes": "the surface and its site, and where an atom has unlike bonds the one that breaks", "here": "Si(100)-(2×1), with one OH and one H on each dimer, and every OH on the same side of the row; site 1; (*Si)₂(*SiH)Si(OH); bond to *SiH (a dimer bond)"}], "method": {"slab": "The slab was cut from the bulk crystal, with 7 atomic layers and an H-capped back. The lowest 2 layers and their H are held. The best arrangements from annealing with the learned potential PET-MAD-S were at most 0.01 eV lower in DFT. For this record DFT relaxed all but the 32 held atoms of the slab's 84 (Si₅₆H₂₄O₄), in a periodic cell of 10.87 by 10.87 Å at 90° (1.18 nm²) that is 27.5 Å high.", "dft": "Plane-wave PAW DFT, with a cutoff of 540 eV (around which the plane waves fade out), a 2×2 mesh of k-points shifted from Γ by 0.5 and 0.5 of a step, Gaussian smearing of 0.01 eV and a dipole correction. Each gas is one molecule in a box, at the same cutoff. Structures were converged on r²SCAN+rVV10's own forces, to 0.03 eV/Å unless a doubt says otherwise, by our optimiser, in which a learned potential only chooses the next point. Each energy is then a single point with a search for lower electronic states, magnetic ones included. The values in HSE06-D3(BJ), rev-vdW-DF2, RPBE and ωB97M-V are such single points on r²SCAN+rVV10's structures, and not those methods' own minima or saddles. RPBE has no dispersion term, so can put a state that dispersion binds, as it does a large adsorbed molecule, far too high.", "search": "Paths were searched with the potential PET-MAD (PET-MAD-S 1.6, learned from r²SCAN without spin), with D3(BJ) added. From 1 choice of reacting atoms it relaxed 179 poses with the bonds half made, tried to climb from 31 of them to saddles, and drove the bonds from 16 other starts, and found 7 paths, repeats included. 5 of the lowest paths were then tried in DFT. The record gives one that runs downhill from the gas if there is one, and otherwise the lowest, preferring those without side reactions. Each saddle has a negative curvature in DFT, and was followed down on both sides. A lower path, or another reaction altogether, may exist. Any barrier between the gas and the path's start wasn't searched for in DFT. Beside those counts, a second search from 40 new starts, with another learned potential, offered DFT two further paths. The lowest product was also sought by a second search, from new starts. Adsorbed forms were then sought again, by 236 relaxations on PET-MAD, this time also keeping those in which a proton passes to a base. DFT relaxed none of the new forms.", "clusters": "A value “on a cluster” is the slab's in ωB97M-V, plus the named method's less ωB97M-V's on H18O3Si9, which is cut from each structure around the reacting atoms, with H on its 12 cut bonds. A gas is its own cluster. Those runs are the DFT code's, all-electron and scalar-relativistic, with the functionals in x2c-TZVPPall with added diffuse functions, and with no counterpoise correction. CCSD(T) is on restricted Hartree–Fock orbitals, with a frozen core and frozen natural orbitals, in x2c-TZVPPall, and MP2 adds the step to x2c-QZVPPall with diffuse functions, without extrapolating. Whatever the cluster leaves out, such as most of a molecule's binding by dispersion, stays the hybrid's. As a test of the cut, the change from r²SCAN+rVV10 to ωB97M-V in the barrier differs by 0.03 eV between cluster and slab, or 2% of that value.", "zero_point_terms": "They are harmonic, from the vibrations of 15 atoms at and around the reacting bonds, with all the others held.", "warnings": "The optimiser's points go through the program's interface for dynamics, which can warn of a trajectory's energy whenever the search jumps to an unrelated structure. A real change of electronic state at a given structure shows against its single point, and is then listed as a doubt."}, "known_errors": ["Where 17 saddles from the same search were set against experiments, mostly for small molecules on silicon and metals, r²SCAN+rVV10's energy from the gas was off by 0.38 eV on average (70% of their mean size), and too low in 16. Against seven measured activation energies of eliminations from silanes, halodisilanes and germanes in the gas, r²SCAN+rVV10 with zero-point terms was off by 0.18 eV on average (8%), and missed our mark on the changes between like reactions (0.28 eV off, or about 100% of their mean size). On those molecules ωB97M-V (7%) and CCSD(T) (5%) met our marks. The highest step of one atom's removal didn't predict the measured activation energies of eight whole etches of Si and SiO₂, and missed our mark. Three of those, all by halogens or their atoms, had a stage for which no path to a stable product was found, and the other five were off by 0.8 eV on average (about 80%).", "In a random 44 steps with a whole barrier, a harder search from another seed moved that by a mean 0.04 eV (3%), and lowered no highest saddle by over 0.05 eV, but in two it found only a barrier 0.3 or 0.5 eV (5 or 48%) higher. Of eight with a partial or stray path, it lowered one by 1.05 eV (75% of those barriers' mean). Of 11 with no barrier, it gave a saddle in one. ", "Energies are electronic ones, extrapolated to no smearing, with no zero-point, thermal or entropy terms and no spin–orbit coupling. They hold for this slab and coverage, and the slab's size wasn't varied for this case.", "A lower adsorbed form may still lie nearby. "], "doubts": ["Some of these results are doubtful; see the notes after them."], "reacting_bonds": {"mechanism_searched": "The reacting Si atom gains OH, and the Si atom from which it parts gains H. The proton goes by way of a second H₂O, which takes it and gives up one of its own.", "site_and_mechanism": "by a relay", "bonds_to_form": ["Si49–O85", "O88–H86", "Si52–H89"], "bonds_to_break": ["O85–H86", "O88–H89", "Si49–Si52"]}, "outcome": "One saddle was found on the path.", "values": [{"quantity": "barrier", "definition": "The energy of the saddle less that of the adsorbed complex. The path itself starts 0.46 eV above the latter, and no barrier between those two was calculated.", "eV": {"r²SCAN+rVV10": 1.67, "CCSD(T) on a cluster": 1.84, "HSE06-D3(BJ)": 1.72, "rev-vdW-DF2": 1.67, "RPBE": 2.04, "ωB97M-V": 1.71}, "agreement": "The slab's 4 methods with dispersion span 0.05 eV, or 3% of r²SCAN+rVV10's value.", "zero_point_term_to_add_eV": {"r²SCAN+rVV10": -0.09}}, {"quantity": "saddle's energy from the gas", "definition": "The energy of the saddle less that of the reactants apart. It's negative where the saddle lies below the gas's level.", "eV": {"r²SCAN+rVV10": 0.28, "CCSD(T) on a cluster": 0.59, "HSE06-D3(BJ)": 0.38, "rev-vdW-DF2": 0.35, "RPBE": 1.4, "ωB97M-V": 0.46}, "agreement": "The slab's 4 methods with dispersion agree on the sign, and span 0.18 eV, or 64% of r²SCAN+rVV10's value. RPBE, without dispersion, has the same sign as r²SCAN+rVV10.", "zero_point_term_to_add_eV": {"r²SCAN+rVV10": 0.11}}, {"quantity": "reverse barrier", "definition": "The energy of the saddle less that of the path's end.", "eV": {"r²SCAN+rVV10": 1.67, "CCSD(T) on a cluster": 1.99, "HSE06-D3(BJ)": 1.58, "rev-vdW-DF2": 1.56, "RPBE": 1.63, "ωB97M-V": 1.93}, "agreement": "The slab's 4 methods with dispersion span 0.37 eV, or 22% of r²SCAN+rVV10's value.", "zero_point_term_to_add_eV": {"r²SCAN+rVV10": -0.01}}, {"quantity": "adsorption energy", "definition": "The energy of the adsorbed complex less that of the reactants apart. It's negative where the gas binds, before it reacts. Only places near the reacting sites were searched.", "eV": {"r²SCAN+rVV10": -1.39, "CCSD(T) on a cluster": -1.25, "HSE06-D3(BJ)": -1.33, "rev-vdW-DF2": -1.31, "RPBE": -0.65, "ωB97M-V": -1.25}, "agreement": "The slab's 4 methods with dispersion agree on the sign, and span 0.14 eV, or 10% of r²SCAN+rVV10's value. RPBE, without dispersion, has the same sign as r²SCAN+rVV10.", "zero_point_term_to_add_eV": {"r²SCAN+rVV10": 0.21}}, {"quantity": "reaction energy", "definition": "The energy of the products apart less that of the reactants apart. It's negative where the step releases energy. The surface after was relaxed from this path's end, and may not be in its lowest form.", "eV": {"r²SCAN+rVV10": -1.06, "CCSD(T) on a cluster": -1.08, "HSE06-D3(BJ)": -0.9, "rev-vdW-DF2": -0.91, "RPBE": -0.29, "ωB97M-V": -1.16}, "agreement": "The slab's 4 methods with dispersion agree on the sign, and span 0.26 eV, or 25% of r²SCAN+rVV10's value. RPBE, without dispersion, has the same sign as r²SCAN+rVV10.", "zero_point_term_to_add_eV": {"r²SCAN+rVV10": 0.01}}, {"quantity": "reaction energy before anything leaves", "definition": "The energy of the path's end less that of the reactants apart.", "eV": {"r²SCAN+rVV10": -1.4, "CCSD(T) on a cluster": -1.4, "HSE06-D3(BJ)": -1.2, "rev-vdW-DF2": -1.2, "RPBE": -0.23, "ωB97M-V": -1.48}, "agreement": "The slab's 4 methods with dispersion agree on the sign, and span 0.28 eV, or 20% of r²SCAN+rVV10's value. RPBE, without dispersion, has the same sign as r²SCAN+rVV10.", "zero_point_term_to_add_eV": {"r²SCAN+rVV10": 0.12}}, {"quantity": "desorption energy of what leaves", "definition": "The energy of the products apart less that of the path's end. It includes the surface's relaxation afterwards, and no barrier to it was searched for.", "eV": {"r²SCAN+rVV10": 0.34, "CCSD(T) on a cluster": 0.31, "HSE06-D3(BJ)": 0.3, "rev-vdW-DF2": 0.29, "RPBE": -0.06, "ωB97M-V": 0.32}, "agreement": "The slab's 4 methods with dispersion agree on the sign, and span 0.05 eV, or 15% of r²SCAN+rVV10's value. RPBE, without dispersion, has the opposite sign to r²SCAN+rVV10.", "zero_point_term_to_add_eV": {"r²SCAN+rVV10": -0.1}}], "rate_constants": {"about": "log₁₀ of rates in s⁻¹ over one saddle at one site, by harmonic transition-state theory. Each takes its method's energies, and r²SCAN+rVV10's quantum vibrations of the atoms that the zero-point terms cover, with those under 50 cm⁻¹ raised to that. The spread is that of the methods with dispersion. It isn't the whole error, since tunnelling, other paths, anharmonic motion and the other atoms' entropy are left out. None is given where a barrier is too low for the theory, or from a molecule that the method binds by under 3kT. They haven't been checked against measurements, and aren't rates of growth or etching.", "tables": [{"of": "From the adsorbed complex over the saddle. The molecule can desorb instead, so this doesn't rank gases by how readily they react.", "rates": [{"celsius": 25, "log10_per_second": {"r²SCAN+rVV10": -14.5, "CCSD(T) on a cluster": -17.5, "HSE06-D3(BJ)": -15.3, "rev-vdW-DF2": -14.5, "RPBE": -20.9, "ωB97M-V": -15.2}, "spread_in_decades": 3.0}, {"celsius": 250, "log10_per_second": {"r²SCAN+rVV10": -3.2, "CCSD(T) on a cluster": -4.9, "HSE06-D3(BJ)": -3.7, "rev-vdW-DF2": -3.2, "RPBE": -6.8, "ωB97M-V": -3.6}, "spread_in_decades": 1.7}, {"celsius": 600, "log10_per_second": {"r²SCAN+rVV10": 2.7, "CCSD(T) on a cluster": 1.7, "HSE06-D3(BJ)": 2.5, "rev-vdW-DF2": 2.7, "RPBE": 0.6, "ωB97M-V": 2.5}, "spread_in_decades": 1.0}]}, {"of": "Backwards from the path's end over the saddle. The molecule can desorb instead, so this doesn't rank gases by how readily they react.", "rates": [{"celsius": 25, "log10_per_second": {"r²SCAN+rVV10": -16.4, "CCSD(T) on a cluster": -21.8, "HSE06-D3(BJ)": -14.8, "rev-vdW-DF2": -14.4, "RPBE": null, "ωB97M-V": -20.8}, "spread_in_decades": 7.4}, {"celsius": 250, "log10_per_second": {"r²SCAN+rVV10": -4.5, "CCSD(T) on a cluster": -7.6, "HSE06-D3(BJ)": -3.6, "rev-vdW-DF2": -3.4, "RPBE": null, "ωB97M-V": -7.0}, "spread_in_decades": 4.2}, {"celsius": 600, "log10_per_second": {"r²SCAN+rVV10": 1.8, "CCSD(T) on a cluster": null, "HSE06-D3(BJ)": null, "rev-vdW-DF2": null, "RPBE": null, "ωB97M-V": null}}]}]}, "notes": ["A separate search over sites and conformers found no product of this equation alone that lies more than 0.05 eV below this path's."], "states": {"about": "All of these are r²SCAN+rVV10's, unless a key names another method. An atom's number is its place in the cell, and a bonded neighbour is any atom within about 1.3 times the sum of the covalent radii, which at a saddle can be a mere contact. Energies count from the surface before the step, with any arriving gas far away. An imaginary wavenumber is from DFT's curvature along a direction that the optimiser's model gave, so its size is a lower limit. Stiff vibrations are the harmonic ones above 1300 cm⁻¹, of the atoms around the reacting bonds alone. Bader's charges are left out where their basins were doubtful, and on a slab with covalent bonds between like atoms, where their signs can mislead. Löwdin's are on another scale, and are too positive by the electrons that their orbitals miss, as their mean shows. A slab's gap and edges are those of the whole thin slab at its k-points, surface states and underside included, so they aren't the material's own. Those points omit Γ, so they can overstate even the slab's gap, and serve only to compare states. Where a molecule has no bound empty level, its LUMO is a state of its box. The dipole is the whole cell's, and is positive where its positive end is on top.", "in_order": [{"state": "the surface before the step", "is": "a minimum", "lengths_Å": {"Si49–Si52": 2.42}, "stiff_vibrations_per_cm": [2147, 3814], "bonded_neighbours_Å": {"Si49": "O73 1.67, Si48 2.35, Si41 2.36, Si52 2.42", "Si52": "H78 1.49, Si44 2.35, Si43 2.35, Si49 2.42"}, "loewdin_charges_e": {"Si49": 0.62, "Si52": 0.11, "mean of all atoms": 0.04}, "gap_eV": {"r²SCAN+rVV10": 1.54, "HSE06-D3(BJ)": 1.99}, "band_edges_from_the_vacuum_eV": {"r²SCAN+rVV10": {"highest_filled": -4.92, "lowest_empty": -3.38}, "HSE06-D3(BJ)": {"highest_filled": -5.22, "lowest_empty": -3.23}}, "dipole_e_Å": 0.22}, {"state": "the first arriving gas", "is": "a molecule of H₂O", "lengths_Å": {"O85–H86": 0.96}, "stiff_vibrations_per_cm": [1642, 3811, 3913], "bonded_neighbours_Å": {"O85": "H86 0.96, H87 0.96", "H86": "O85 0.96"}, "loewdin_charges_e": {"O85": -0.73, "H86": 0.43, "mean of all atoms": 0.04}, "homo_lumo_gap_eV": {"r²SCAN+rVV10": 7.22, "HSE06-D3(BJ)": 7.97}}, {"state": "the second arriving gas", "is": "a molecule of H₂O", "lengths_Å": {"O88–H89": 0.96}, "stiff_vibrations_per_cm": [1642, 3811, 3913], "bonded_neighbours_Å": {"O88": "H89 0.96, H90 0.96", "H89": "O88 0.96"}, "loewdin_charges_e": {"O88": -0.73, "H89": 0.43, "mean of all atoms": 0.04}, "homo_lumo_gap_eV": {"r²SCAN+rVV10": 7.22, "HSE06-D3(BJ)": 7.97}}, {"state": "the adsorbed complex", "is": "a minimum off the path, the lowest that was found with the gas whole, which may lie at another site", "energy_eV": -1.39, "lengths_Å": {"O88–H86": 5.3, "O85–H86": 0.96, "O88–H89": 0.98, "O85–H74": 1.63, "O88–H84": 1.67}, "stiff_vibrations_per_cm": [1623, 1652, 2146, 3095, 3399, 3507, 3811, 3867], "bonded_neighbours_Å": {"H74": "O73 1.00", "H84": "O83 0.99", "O85": "H86 0.96, H87 0.98", "H86": "O85 0.96", "O88": "H90 0.96, H89 0.98", "H89": "O88 0.98"}, "loewdin_charges_e": {"H74": 0.4, "H84": 0.4, "O85": -0.68, "H86": 0.41, "O88": -0.7, "H89": 0.41, "mean of all atoms": 0.04}, "gap_eV": {"r²SCAN+rVV10": 1.54, "HSE06-D3(BJ)": 1.98}, "dipole_e_Å": 0.04}, {"state": "the path's start", "is": "a minimum", "energy_eV": -0.93, "lengths_Å": {"Si49–O85": 3.28, "O88–H86": 2.13, "Si52–H89": 3.87, "O85–H86": 0.97, "O88–H89": 0.96, "Si49–Si52": 2.42}}, {"state": "the saddle", "is": "a saddle", "energy_eV": 0.28, "lengths_Å": {"Si49–O85": 1.74, "O88–H86": 1.16, "Si52–H89": 2.53, "O85–H86": 1.24, "O88–H89": 0.99, "Si49–Si52": 3.58}, "angles_deg": {"H86–O85–Si49": 123, "Si52–Si49–O85": 68, "O85–H86–O88": 175, "H89–O88–H86": 98, "O88–H89–Si52": 142, "Si49–Si52–H89": 71}, "imaginary_wavenumber_per_cm": 129, "stiff_vibrations_per_cm": [1474, 1639, 1682, 2035, 3077, 3323, 3654, 3718], "bonded_neighbours_Å": {"Si49": "O73 1.66, O85 1.74, Si41 2.34, Si48 2.37", "Si52": "H78 1.52, Si43 2.33, Si44 2.35", "O85": "H87 0.97, H86 1.24, Si49 1.74", "H86": "O88 1.16, O85 1.24", "O88": "H89 0.99, H90 1.00, H86 1.16", "H89": "O88 0.99"}, "loewdin_charges_e": {"Si49": 0.99, "Si52": -0.27, "O85": -0.66, "H86": 0.39, "O88": -0.56, "H89": 0.4, "mean of all atoms": 0.04}, "gap_eV": {"r²SCAN+rVV10": 1.31, "HSE06-D3(BJ)": 1.71}, "dipole_e_Å": 0.5}, {"state": "the path's end", "is": "a minimum", "energy_eV": -1.4, "lengths_Å": {"Si49–O85": 1.66, "O88–H86": 0.97, "Si52–H89": 1.48, "O85–H86": 1.87, "O88–H89": 2.75, "Si49–Si52": 4.24}, "stiff_vibrations_per_cm": [1667, 2185, 2247, 3664, 3773, 3801, 3811], "bonded_neighbours_Å": {"Si49": "O73 1.65, O85 1.66, Si41 2.34, Si48 2.35", "Si52": "H89 1.48, H78 1.49, Si44 2.35, Si43 2.36", "O85": "H87 0.96, Si49 1.66", "H86": "O88 0.97", "O88": "H90 0.97, H86 0.97", "H89": "Si52 1.48"}, "loewdin_charges_e": {"Si49": 1.08, "Si52": 0.28, "O85": -0.74, "H86": 0.4, "O88": -0.73, "H89": -0.05, "mean of all atoms": 0.04}, "gap_eV": {"r²SCAN+rVV10": 1.57, "HSE06-D3(BJ)": 2.02}, "dipole_e_Å": 0.13}, {"state": "the surface after the step", "is": "a minimum", "lengths_Å": {"Si49–O85": 1.65, "Si52–H89": 1.48, "Si49–Si52": 4.23}, "stiff_vibrations_per_cm": [2183, 2217, 3818, 3828], "bonded_neighbours_Å": {"Si49": "O85 1.65, O73 1.65, Si48 2.34, Si41 2.36", "Si52": "H89 1.48, H78 1.49, Si43 2.35, Si44 2.35", "O85": "H87 0.96, Si49 1.65", "H89": "Si52 1.48"}, "loewdin_charges_e": {"Si49": 1.08, "Si52": 0.28, "O85": -0.75, "H89": -0.06, "mean of all atoms": 0.04}, "gap_eV": {"r²SCAN+rVV10": 1.58, "HSE06-D3(BJ)": 2.03}, "band_edges_from_the_vacuum_eV": {"r²SCAN+rVV10": {"highest_filled": -4.8, "lowest_empty": -3.22}, "HSE06-D3(BJ)": {"highest_filled": -5.1, "lowest_empty": -3.07}}, "dipole_e_Å": 0.29}, {"state": "the leaving gas", "is": "a molecule of H₂O", "lengths_Å": {"O88–H86": 0.96}, "stiff_vibrations_per_cm": [1642, 3811, 3915], "bonded_neighbours_Å": {"H86": "O88 0.96", "O88": "H90 0.96, H86 0.96"}, "loewdin_charges_e": {"H86": 0.43, "O88": -0.73, "mean of all atoms": 0.04}, "homo_lumo_gap_eV": {"r²SCAN+rVV10": 7.22, "HSE06-D3(BJ)": 7.97}}]}, "structures": {"about": "Positions in Å of the reacting groups and the atoms that hold them, with the vacuum along +z. The minima and saddles are r²SCAN+rVV10's. The slab is periodic in its plane, so two bonded atoms may be printed a cell apart.", "the path's start": "Si41 4.14 6.73 13.81; Si43 4.01 1.42 13.72; Si44 6.73 4.15 13.74; Si48 1.43 3.98 13.67; Si49 3.18 4.88 14.95; Si52 4.93 3.21 14.93; O73 2.60 5.15 16.49; H78 5.28 2.82 16.33; O85 4.86 5.94 17.56; H86 4.93 5.42 18.37; H87 5.24 6.82 17.66; O88 3.75 3.71 18.84; H89 4.12 2.83 18.70; H90 3.23 3.88 18.04", "the saddle": "Si41 4.18 6.76 13.74; Si43 4.11 1.42 13.73; Si44 6.68 4.08 13.78; Si48 1.45 4.02 13.77; Si49 2.68 5.56 15.08; Si52 5.14 2.95 15.15; O73 1.61 6.69 15.65; H78 6.07 2.06 15.95; O85 3.13 5.14 16.71; H86 2.94 4.01 17.19; H87 2.82 5.86 17.28; O88 2.77 2.93 17.55; H89 3.41 2.48 16.94; H90 1.85 2.67 17.25", "the path's end": "Si41 4.13 6.79 13.68; Si43 4.03 1.38 13.79; Si44 6.76 4.12 13.73; Si48 1.41 4.01 13.78; Si49 2.68 5.53 15.03; Si52 5.66 2.51 15.05; O73 1.50 6.48 15.69; H78 6.72 1.48 15.27; O85 3.55 4.83 16.27; H86 3.08 3.25 17.13; H87 4.29 5.34 16.61; O88 2.80 2.36 17.40; H89 5.28 2.99 16.39; H90 1.84 2.45 17.52"}, "notes_on_the_results": {"doubts": ["The path's start lies 0.46 eV above the adsorbed complex. No path up to it was converged, so a higher saddle may lie there."]}, "run_times": ["search for the step's paths with the learned potential PET-MAD and D3(BJ) (90 atoms): 4,812 s on 16 vCPUs (Intel Xeon).", "starts for a second search with the learned potential PET-MAD and D3(BJ) (90 atoms): 276 s on 8 vCPUs (AMD EPYC).", "searches for saddles and their ends with a learned potential, and not DFT (90 atoms): 96 s on one shared H100.", "single points on a second search's paths with the learned potential PET-MAD and D3(BJ) (90 atoms): 237 s on 4 vCPUs (AMD EPYC).", "r²SCAN+rVV10 relaxation, with the learned potential PET-MAD choosing the steps, 13 runs (84 to 90 atoms): 43 to 142 s each on 16 vCPUs (AMD EPYC, Intel Xeon, Intel Xeon 6975P-C).", "r²SCAN+rVV10 single point, with a search for lower electronic states, 16 runs (84 to 90 atoms): 55 to 198 s each on 16 vCPUs (AMD EPYC, Intel Xeon).", "r²SCAN+rVV10 relaxation of a molecule in the DFT code, with the learned potential PET-MAD choosing the steps, 2 runs (3 atoms): 9 to 30 s each on 8 vCPUs (AMD EPYC).", "r²SCAN+rVV10 single point of a molecule in the DFT code, with a search for lower electronic states, 2 runs (3 atoms): 13 to 20 s each on 8 vCPUs (AMD EPYC).", "r²SCAN+rVV10 search for saddles and their ends in the DFT code, with the learned potential PET-MAD choosing the steps (90 atoms): 2,264 s on 16 vCPUs (Intel Xeon).", "search for the lowest product with the learned potential PET-MAD and D3(BJ), 2 runs (87 to 90 atoms): 327 to 402 s each on 16 vCPUs (Intel Xeon).", "first guesses at the step's saddles with the learned potential PET-MAD and D3(BJ) (87 atoms): 331 s on 16 vCPUs (AMD EPYC).", "relaxations with a learned potential, and not DFT (87 atoms): 21 s on one shared H100.", "checks of the proposed structures with the learned potential PET-MAD and D3(BJ) (87 atoms): 15 s on 8 vCPUs (AMD EPYC).", "rev-vdW-DF2 single point of a molecule in the DFT code, with a search for lower electronic states, 2 runs (3 atoms): 9 to 16 s each on 8 vCPUs (AMD EPYC, Intel Xeon).", "RPBE single point of a molecule in the DFT code, with a search for lower electronic states, 2 runs (3 atoms): 6 to 12 s each on 8 vCPUs (AMD EPYC, Intel Xeon).", "HSE06-D3(BJ) single point of a molecule in the DFT code, with a search for lower electronic states, 2 runs (3 atoms): 11 to 15 s each on 8 vCPUs (AMD EPYC).", "ωB97M-V single point of a molecule in the DFT code, with a search for lower electronic states, 2 runs (3 atoms): 30 to 55 s each on 8 vCPUs (AMD EPYC, Intel Xeon).", "rev-vdW-DF2 single point, with a search for lower electronic states (84 atoms): 97 s on 16 vCPUs (Intel Xeon).", "RPBE single point, with a search for lower electronic states (84 atoms): 83 s on 16 vCPUs (Intel Xeon).", "HSE06-D3(BJ) single point, with a search for lower electronic states (84 atoms): 20 s on one H200.", "ωB97M-V single point, with a search for lower electronic states (84 atoms): 35 s on one H200.", "rev-vdW-DF2 single points on 4 structures in the DFT code, with a search for lower electronic states (90 atoms): 269 s on 16 vCPUs (Intel Xeon).", "RPBE single points on 4 structures in the DFT code, with a search for lower electronic states (90 atoms): 121 s on 16 vCPUs (AMD EPYC).", "HSE06-D3(BJ) single points on 4 structures in the DFT code, with a search for lower electronic states (90 atoms): 50 s on one H200.", "ωB97M-V single points on 4 structures in the DFT code, with a search for lower electronic states (90 atoms): 139 s on one H200.", "r²SCAN+rVV10 force constants by finite differences in the DFT code, 5 runs (84 to 90 atoms): 460 to 643 s each on 16 vCPUs (AMD EPYC, Intel Xeon).", "r²SCAN+rVV10 force constants by finite differences in the DFT code, 2 runs (3 atoms): 32 to 75 s each on 8 vCPUs (AMD EPYC, Intel Xeon).", "search for adsorbed complexes with the learned potential PET-MAD and D3(BJ), 2 runs (90 atoms): 654 to 1,001 s each on 16 vCPUs (AMD EPYC).", "single points of a molecule or a capped cluster in HSE06-D3(BJ), ωB97M-V, r²SCAN+rVV10, in a triple-zeta basis, in the DFT code, 7 runs (3 to 30 atoms): 2 to 58 s each on 8 vCPUs (AMD EPYC, Intel Xeon).", "CCSD(T) of a molecule or a capped cluster in a triple-zeta basis, with MP2 in a quadruple-zeta one, in the DFT code, 5 runs (24 to 30 atoms): 121 to 396 s each on 32 vCPUs (AMD EPYC, Intel Xeon).", "CCSD(T) of a molecule or a capped cluster in a triple-zeta basis, with MP2 in a quadruple-zeta one, in the DFT code, 2 runs (3 atoms): 3 to 6 s each on 8 vCPUs (AMD EPYC, Intel Xeon)."]}